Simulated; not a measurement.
{"formula": "SrHgGeS4", "space_group": "Ama2", "property": "effective masses", "method": {"name": "r²SCAN+rVV10 without spin–orbit coupling or phonons, as the bare bands' conductivity masses, averaged over each edge's carriers at 300 K", "program": "The DFT code and BoltzTraP2 26.3.1", "known_error": "In our tests against HSE06 with spin–orbit coupling, r²SCAN's mean masses were 8% off for the electrons of 12 semiconductors and 13% off for the holes of nine, which were mostly too light."}, "notes": ["A carrier's mass is the harmonic mean over directions.", "The distance to the next band is the least at one k-point, among the states within 0.1 eV of the edge.", "Spin–orbit coupling on its heavy atoms can change the masses markedly.", "Coordinates of k are in the reciprocal axes of the conventional cell.", "The remaining notes are on the crystal's structure and ground state.", "The gap in r²SCAN+rVV10 is typically 20 to 30% too narrow, by our tests."], "values": {"electron_mass_mₑ": 0.78, "electron_masses_by_direction_mₑ": {"along c": 0.51, "along a": 0.85, "along b": 1.4}, "electron_density_of_states_mass_mₑ": 0.87, "effective_density_of_conduction_states_at_300_K_per_cm3": 2e+19, "conduction_bottom_at": "zone-boundary point k = (0, 1, 0)", "distance_to_the_next_conduction_band_eV": 0.43, "hole_mass_mₑ": 0.75, "hole_masses_by_direction_mₑ": {"along b": 0.38, "along c": 0.97, "along a": 3.0}, "hole_density_of_states_mass_mₑ": 0.98, "effective_density_of_valence_states_at_300_K_per_cm3": 2.4e+19, "valence_top_at": "zone-boundary point k = (0, 1, 0)", "distance_to_the_next_valence_band_eV": 0.06}, "structure": {"cell": {"a": 10.33, "b": 10.274, "c": 6.448}, "sites": [["Sr", "4a", 0, 0, 0], ["Hg", "4b", 0.25, 0.1718, 0.449], ["Ge", "4b", 0.25, 0.285, 0.9846], ["S", "4b", 0.25, 0.0962, 0.8065], ["S", "4b", 0.25, 0.4372, 0.7479], ["S", "8c", 0.0792, 0.2732, 0.1943]], "relaxed_in": "r²SCAN+rVV10", "starting_structure": "a calculated one, made by putting other elements into a structure from the Materials Project or the Crystallography Open Database and relaxing it with the learned potential PET-OMat"}, "ground_state": {"method": "r²SCAN+rVV10", "program": "dft", "energy_above_hull_meV_per_atom": 0, "magnetic_order": "none"}, "run_times": {"this_property": ["r²SCAN+rVV10 single point with band energies, 6 runs (14 atoms, 32 k-points): from 7 s (bands at 32 k-points) to 64 s (bands at 320 k-points) on 16 vCPUs, summing to 2.7 min.", "BoltzTraP2, band interpolation and Boltzmann transport (14 atoms, 6 bands, 696 irreducible k-points): 12 s on 4 vCPUs (AMD EPYC).", "Together these used 43 vCPU-minutes."]}}